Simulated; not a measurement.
{"title": "The resistivity that dilute Al adds to RuSi (CsCl type)", "method": "Plane-wave PAW DFT in our DFT code, at 570 eV with a Fermi–Dirac smearing of 0.1 eV. In a small cell of 64 sites, r²SCAN relaxed each defect from one or more shaken starts with no symmetry, and the lowest end was searched for lower electronic and magnetic states in each functional but LAK, which is run without spin, and only where r²SCAN finds no moment. A moment that gains under 0.01 eV is dropped. That form, and up to two within 0.2 eV of it, were then relaxed with their symmetry held in a large cell of 216 sites at the crystal's own lattice, which chose between them. The resistivity is that of a lone defect in the infinite metal, to all orders in the large cell's self-consistent potential (on 4×4×4 k-points), and is averaged over its equivalent sites and orientations. One at.% is one defect for each 100 of the crystal's atoms. PBEsol, RPBE and LAK take the same structure, scaled to their own volume of the crystal. It's the cold, dilute limit, with no phonons, clusters or Kondo effect, and with no spin–orbit coupling unless that is named.", "our tests": "In our r²SCAN tests on about ten symmetric defects in six good metals, a denser mesh or a smearing of 0.04 eV changed the resistivity by at most 2%, and a cell of half the size by at most 4% (or 5% for one very weak scatterer). On 28 impurities' places, about twice as many fresh starts of the same kinds found nothing lower by more than about 0.01 eV, but other kinds of start often did. The functionals' spread is no bound on the error. Where H, B, C, N, O, F, P, S, Cl or Ar stands for a host atom, it was also searched from farther off that site. That found a lower form or pair at about one site in five, as their records say. Other guests had that search only in a few roomy hosts. About 600 of the searched sites also had a wider search in VASP, which led to a still lower form or pair at about 4% of them, so some of the rest probably have one too.", "lab check": "This method passed its lab check on elemental metals. The main method differed from the measured residual resistivities of 67 solutes and vacancies, in 12 elemental metals, by 30% on average, where our limit for passing is 35%. The 6 vacancies were off by a factor of 1.6 on average (5 too high), and the 12 solutes in cobalt by a factor of 1.6 on average (11 too low). The worst was a magnetic solute, too low by a factor of 4.9 in r²SCAN, but within a quarter in three other functionals. The main method differed from 6 less certain values, among them Ru's only two, by a factor of 2.3 on average. We found no measurement for Rh, Ir or a compound.", "host": {"formula": "RuSi", "structure": "CsCl type", "space group": "Pm-3m (221)", "a, b and c in r²SCAN, Å": [2.914, 2.914, 2.914]}, "defects": [{"defect": "Al on the Si site", "the added resistivity in the dilute limit, in µΩ·cm per at.%, as a mean over directions": {"r²SCAN": 0.702, "PBEsol": 0.635, "RPBE": 0.623, "LAK": 0.686}, "the methods' range, as % of their mean": 12, "that resistivity from the small cell, in r²SCAN": {"relaxed": 1.17, "with the host's atoms left on their sites": 1.33}, "the relaxed defect, in r²SCAN": {"nearest atoms' distances from it, Å (and those of their sites in the perfect crystal)": ["8 Ru at 2.56 (2.52)", "6 Si at 2.89 (2.91)"], "largest move of a host atom, Å": 0.04, "swelling of the crystal at a fixed number of sites, Å³, from the stress": 0.5, "Bader charge, e": 2.24, "host atoms' median Bader charges, e": {"Si": 0.78, "Ru": -0.77}}, "search": {"starts": 1}, "doubts": ["Some of these results are doubtful; see the notes after them."], "notes_on_the_results": {"doubts": ["The small cell's value is 67% higher, so the large one's may not have converged.", "In r²SCAN, PBEsol, RPBE and LAK the program warns that the defect's disturbance fills the supercell."]}}, {"defect": "Al on the Ru site", "the added resistivity in the dilute limit, in µΩ·cm per at.%, as a mean over directions": {"r²SCAN": 3.59, "PBEsol": 3.62, "RPBE": 3.63, "LAK": 3.54}, "the methods' range, as % of their mean": 3, "that resistivity from the small cell, in r²SCAN": {"relaxed": 3.87, "with the host's atoms left on their sites": 4.92}, "the relaxed defect, in r²SCAN": {"nearest atoms' distances from it, Å (and those of their sites in the perfect crystal)": ["8 Si at 2.59 (2.52)", "6 Ru at 2.87 (2.91)"], "largest move of a host atom, Å": 0.06, "swelling of the crystal at a fixed number of sites, Å³, from the stress": 3.8, "Bader charge, e": 2.18, "host atoms' median Bader charges, e": {"Si": 0.77, "Ru": -0.77}}, "search": {"starts": 1}}], "where it sits": {"about": "Each place's energy over the lowest one's, in eV, with any host atom that it replaces returned to the crystal. Vibrations are left out, and this doesn't say how much dissolves. The energies depend on the host's chemical potentials, and are given at the two outer bounds, where one of its own point defects costs nothing. A compound that forms a second phase first can stop an eV or more short of either. A functional is left out if those defects lack it, or if in it they would form by themselves. A place that is lowest at both bounds is lowest at any composition, and otherwise these don't settle it. From the small cell to the large one, the difference between the host's two chemical potentials moves in r²SCAN by about 0.8 eV at the bound that is rich in Ru and 0.3 eV at the bound that is rich in Si, so these energies may not have converged.", "at the bound that is rich in Ru": {"on the Si site": {"r²SCAN": 0.0, "PBEsol": 0.0, "RPBE": 0.0}}, "at the bound that is rich in Si": {"on the Si site": {"r²SCAN": 0.0, "PBEsol": 0.0, "RPBE": 0.0}, "on the Ru site": {"r²SCAN": 1.45, "PBEsol": 0.71, "RPBE": 0.79}}, "halfway between those": {"on the Si site": {"r²SCAN": 0.0, "PBEsol": 0.0, "RPBE": 0.0}, "on the Ru site": {"r²SCAN": 2.18, "PBEsol": 2.27, "RPBE": 2.03}}}, "series": ["The resistivity of Al in place of an atom in conductors for wiring", "The resistivity of foreign atoms on the Si site of RuSi (CsCl type)", "The resistivity of foreign atoms on the Ru site of RuSi (CsCl type)"], "structures, in r²SCAN": {"crystal": {"primitive vectors, Å": [[2.9138, 0.0, 0.0], [0.0, 2.9138, 0.0], [0.0, 0.0, 2.9138]], "atoms, Å": ["Si 1.4569 1.4569 1.4569", "Ru 0 0 0"], "supercell, in primitive vectors": [[3, 3, 3], [-3, 3, -3], [-3, -3, 3]]}, "Al on the Si site": {"place in the crystal, Å": [1.457, 1.457, 1.457], "nearest atoms, from there": ["Al 0 0 0", "Ru 1.478 -1.478 -1.478", "Ru 1.478 1.478 -1.478", "Ru 1.478 -1.478 1.478", "Ru -1.478 -1.478 -1.478", "Ru -1.478 -1.478 1.478", "Ru -1.478 1.478 -1.478", "Ru -1.478 1.478 1.478", "Ru 1.478 1.478 1.478", "Si 2.885 0 0", "Si -2.885 0 0", "Si 0 0 2.885", "Si 0 0 -2.885", "Si 0 2.885 0", "Si 0 -2.885 0", "Si 0 2.916 -2.916", "Si 0 -2.916 2.916", "Si 0 -2.916 -2.916", "Si 2.916 2.916 0", "Si 2.916 -2.916 0", "Si 2.916 0 2.916", "Si 2.916 0 -2.916", "Si -2.916 0 2.916", "Si -2.916 2.916 0", "Si 0 2.916 2.916", "Si -2.916 -2.916 0", "Si -2.916 0 -2.916"]}, "Al on the Ru site": {"place in the crystal, Å": [0.0, 0.0, 0.0], "nearest atoms, from there": ["Al 0 0 0", "Si 1.493 -1.493 -1.493", "Si -1.493 1.493 1.493", "Si 1.493 1.493 1.493", "Si 1.493 1.493 -1.493", "Si 1.493 -1.493 1.493", "Si -1.493 -1.493 -1.493", "Si -1.493 -1.493 1.493", "Si -1.493 1.493 -1.493", "Ru 2.87 0 0", "Ru -2.87 0 0", "Ru 0 0 2.87", "Ru 0 0 -2.87", "Ru 0 2.87 0", "Ru 0 -2.87 0", "Ru 0 2.916 -2.916", "Ru 0 -2.916 2.916", "Ru 0 -2.916 -2.916", "Ru 2.916 2.916 0", "Ru 2.916 -2.916 0", "Ru 2.916 0 2.916", "Ru 2.916 0 -2.916", "Ru -2.916 0 2.916", "Ru -2.916 2.916 0", "Ru 0 2.916 2.916", "Ru -2.916 -2.916 0", "Ru -2.916 0 -2.916"]}}, "run_times": ["r²SCAN relaxation of the perfect crystal in our DFT code (2 atoms): 6 s on 8 vCPUs (AMD EPYC).", "r²SCAN relaxations from several starts, without symmetry, in our DFT code, 2 runs (64 atoms): 574 to 644 s each on 16 vCPUs (Intel Xeon, Intel Xeon 6975P-C).", "r²SCAN search for lower electronic states in our DFT code, 2 runs (64 atoms): 219 to 434 s each on 16 vCPUs (AMD EPYC, Intel Xeon Platinum 8488C).", "PBEsol stresses of the perfect crystal, for its volume, in our DFT code (2 atoms): 8 s on 8 vCPUs (AMD EPYC).", "PBEsol search for lower electronic states in our DFT code, 2 runs (64 atoms): 108 to 146 s each on 16 vCPUs (AMD EPYC, Intel Xeon 6975P-C).", "RPBE stresses of the perfect crystal, for its volume, in our DFT code (2 atoms): 8 s on 8 vCPUs (AMD EPYC).", "RPBE search for lower electronic states in our DFT code, 2 runs (64 atoms): 144 to 156 s each on 16 vCPUs (Intel Xeon, Intel Xeon Platinum 8488C).", "r²SCAN relaxation in our DFT code, 2 runs (216 atoms): 64 to 65 s each on 16 vCPUs (AMD EPYC).", "r²SCAN residual resistivity in our DFT code, 6 runs (64 to 216 atoms): 28 to 776 s each on 16 vCPUs (AMD EPYC, Intel Xeon, Intel Xeon 6975P-C).", "PBEsol residual resistivity in our DFT code, 2 runs (216 atoms): 385 to 636 s each on 16 vCPUs (AMD EPYC, Intel Xeon Platinum 8488C).", "RPBE residual resistivity in our DFT code, 2 runs (216 atoms): 160 to 212 s each on 16 vCPUs (AMD EPYC).", "LAK stresses of the perfect crystal, for its volume, in our DFT code (2 atoms): 13 s on 8 vCPUs (AMD EPYC).", "LAK residual resistivity in our DFT code, 2 runs (216 atoms): 237 to 441 s each on 16 vCPUs (AMD EPYC, Intel Xeon 6975P-C).", "r²SCAN single point on the perfect supercell in our DFT code, 2 runs (64 to 216 atoms): 9 to 31 s each on 16 vCPUs (AMD EPYC).", "PBEsol single point on the perfect supercell in our DFT code (216 atoms): 29 s on 16 vCPUs (AMD EPYC).", "RPBE single point on the perfect supercell in our DFT code (216 atoms): 32 s on 16 vCPUs (AMD EPYC).", "r²SCAN stresses of the perfect crystal, for its volume, in our DFT code (2 atoms): 15 s on 8 vCPUs (AMD EPYC)."]}